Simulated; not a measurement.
{"formula": "C16H16N2O2S", "space_group": "P-1", "property": "relaxed structure and formation energy", "method": {"name": "r²SCAN+rVV10", "program": "dft", "known_error": "On molecular and organic crystals with hydrogen in our tests, none with a Hubbard U, it put 14 formation energies 0.1 eV per atom below their measured enthalpies, and made volumes 5% too small, on average. Its competing phases and elements may have used any of our builds. Put on one zero, their energies agreed within 0.13 meV per atom in nine of ten, but about one magnetic run in fifty ended in another state."}, "notes": ["The hull is built from a list of measured and predicted phases of these elements, in the same method. Most of those were relaxed by a learned potential and then loosely by DFT, which in a few left the potential's cell as it was.", "The formation energy leaves out zero-point energy, which matters with so much hydrogen, and in our tests those of compounds rich in N–H bonds lay 0.06 to 0.19 eV per atom below their measured enthalpies.", "The cohesive energy is relative to free atoms, and not to free molecules.", "An organic compound can lie far above the hull and still keep, since its bonds change only over high barriers.", "The groups are judged by their atoms' distances, and leave out bonds to metals.", "A label such as C1 counts that element's sites, in the structure's order.", "The formation energy is relative to graphite, H₂ molecules, O₂ molecules, N₂ molecules and orthorhombic S₈.", "Our list of phases has no other structure of this formula, so none was compared.", "In a crystal of molecules, the gap in r²SCAN+rVV10 was typically 35 to 45% narrower than by G₀W₀ in our tests."], "structure": {"cell": {"a": 6.082, "b": 10.015, "c": 11.504, "alpha": 94.21, "beta": 93.44, "gamma": 94.38}, "sites": [["C", "2i", -0.0015, 0.1462, 0.095], ["C", "2i", 0.0032, 0.1344, 0.6923], ["C", "2i", 0.0222, 0.2807, 0.28], ["C", "2i", 0.0653, 0.3859, 0.8103], ["C", "2i", 0.0886, 0.8186, 0.7985], ["C", "2i", 0.119, 0.6974, 0.167], ["C", "2i", 0.1494, 0.8256, 0.2282], ["C", "2i", 0.1849, 0.2193, 0.6714], ["C", "2i", 0.2006, 0.2066, 0.0687], ["C", "2i", 0.2156, 0.3461, 0.7307], ["C", "2i", 0.2236, 0.3413, 0.2511], ["C", "2i", 0.2451, 0.4855, 0.425], ["C", "2i", 0.2744, 0.6464, 0.081], ["C", "2i", 0.3153, 0.3033, 0.1466], ["C", "2i", 0.3421, 0.9192, 0.2084], ["C", "2i", 0.3929, 0.9067, 0.6815], ["H", "2i", 0.0183, 0.9651, 0.3531], ["H", "2i", 0.0488, 0.6916, 0.6391], ["H", "2i", 0.0957, 0.9262, 0.9669], ["H", "2i", 0.0888, 0.4856, 0.8551], ["H", "2i", 0.0844, 0.5234, 0.4048], ["H", "2i", 0.227, 0.4044, 0.4834], ["H", "2i", 0.2407, 0.5382, 0.0626], ["H", "2i", 0.2535, 0.6948, -0.0005], ["H", "2i", 0.2704, 0.1775, -0.013], ["H", "2i", 0.2998, 0.1872, 0.6084], ["H", "2i", 0.3556, 0.4147, 0.7149], ["H", "2i", 0.3571, 0.5672, 0.4665], ["H", "2i", 0.364, 0.9478, 0.8502], ["H", "2i", 0.362, 0.9821, 0.3837], ["H", "2i", 0.4471, 0.6679, 0.1126], ["H", "2i", 0.4736, 0.3513, 0.1278], ["O", "2i", 0.3405, 0.4406, 0.3206], ["O", "2i", 0.4268, 0.9226, 0.1141], ["N", "2i", 0.2907, 0.8884, 0.7796], ["N", "2i", 0.4209, 0.003, 0.3053], ["S", "2i", 0.3172, 0.837, 0.5467]], "relaxed_in": "r²SCAN+rVV10", "before_relaxation": {"source": "a measured one from the Crystallography Open Database", "space_group": "P-1", "cell": {"a": 6.291, "b": 10.351, "c": 11.558, "alpha": 94.83, "beta": 92.62, "gamma": 97.32}, "sites": [["C", "2i", 0.0023, 0.1492, 0.0961], ["C", "2i", 0.0027, 0.1275, 0.6944], ["C", "2i", 0.0209, 0.2866, 0.2779], ["C", "2i", 0.0717, 0.3774, 0.8062], ["C", "2i", 0.086, 0.8138, 0.8], ["C", "2i", 0.1126, 0.7046, 0.1698], ["C", "2i", 0.1461, 0.8317, 0.2285], ["C", "2i", 0.1854, 0.2115, 0.673], ["C", "2i", 0.2038, 0.2098, 0.0709], ["C", "2i", 0.2186, 0.3367, 0.7294], ["C", "2i", 0.2227, 0.3462, 0.2506], ["C", "2i", 0.2465, 0.4932, 0.4238], ["C", "2i", 0.2655, 0.6532, 0.0856], ["C", "2i", 0.3154, 0.3073, 0.1482], ["C", "2i", 0.3404, 0.9247, 0.2076], ["C", "2i", 0.385, 0.9061, 0.6821], ["H", "2i", 0.021, 0.9585, 0.3438], ["H", "2i", 0.0417, 0.6862, 0.6523], ["H", "2i", 0.0743, 0.917, 0.9575], ["H", "2i", 0.0972, 0.4637, 0.8437], ["H", "2i", 0.1098, 0.5234, 0.4026], ["H", "2i", 0.2213, 0.4224, 0.4747], ["H", "2i", 0.2352, 0.5577, 0.0738], ["H", "2i", 0.2472, 0.6902, 0.0111], ["H", "2i", 0.2648, 0.1841, 0.0002], ["H", "2i", 0.2858, 0.1834, 0.6206], ["H", "2i", 0.3422, 0.3949, 0.7154], ["H", "2i", 0.3439, 0.5659, 0.4646], ["H", "2i", 0.357, 0.9293, 0.8428], ["H", "2i", 0.374, 0.9831, 0.3714], ["H", "2i", 0.4135, 0.6784, 0.1174], ["H", "2i", 0.4537, 0.3472, 0.1316], ["O", "2i", 0.3409, 0.4462, 0.3207], ["O", "2i", 0.4177, 0.9312, 0.1118], ["N", "2i", 0.2902, 0.8839, 0.7814], ["N", "2i", 0.4274, 0.0038, 0.3057], ["S", "2i", 0.3009, 0.8423, 0.5472]]}}, "values": {"formation_energy_eV_per_atom": -0.136, "energy_above_hull_meV_per_atom": 184, "cohesive_energy_eV_per_atom": 4.98, "band_gap_eV": 2.48, "gap_is_direct": false, "least_direct_gap_eV": 2.63, "density_g_per_cm3": 1.43, "volume_Å3_per_atom": 9.4, "magnetic_order": "none", "covalent_groups_of_non_metals_per_formula_unit": {"C16H16N2O2S": 1}, "dimensions_of_bonding": 0, "is_polar": false, "nearest_neighbours_Å": {"H–N": 1.02, "C–H": 1.08, "C–O": 1.23, "C–N": 1.34, "C–C": 1.39, "C–S": 1.68}, "neighbours": {"C1, C2, C3, C4, C8, C9, C10 and C14": "1 H at 1.08 to 1.09 Å and 2 C at 1.39 to 1.40 Å (C–C–C 119 to 122°)", "C5": "2 C at 1.40 Å and 1 N at 1.40 Å", "C6 and C7": "3 C at 1.40 to 1.50 Å", "C11": "1 O at 1.36 Å and 2 C at 1.39 and 1.40 Å", "C12": "3 H at 1.09 Å and 1 O at 1.42 Å", "C13": "3 H at 1.09 Å and 1 C at 1.50 Å", "C15": "1 O at 1.23 Å, 1 N at 1.38 Å and 1 C at 1.48 Å", "C16": "2 N at 1.34 and 1.39 Å (115° apart) and 1 S at 1.68 Å", "H1, H2, H3, H4, H5, H6, H7, H8, H9, H10, H11, H12, H15 and H16": "1 C at 1.08 to 1.09 Å", "H13": "1 N at 1.03 Å, facing 1 O at 1.76 Å (N–H···O 141°)", "H14": "1 N at 1.02 Å, facing 1 S at 2.47 Å (N–H···S 152°)", "O1": "2 C at 1.36 and 1.42 Å (117° apart)", "O2": "1 C at 1.23 Å", "N1 and N2": "1 H at 1.02 to 1.03 Å and 2 C at 1.34 to 1.40 Å (C–N–C 129 to 131°)", "S": "1 C at 1.68 Å"}, "lowest_mixture_of_other_formulas": [{"formula": "C", "share_of_atoms": 0.405}, {"formula": "(NH4)2S", "space_group": "Fm-3m", "share_of_atoms": 0.297, "formation_energy_eV_per_atom": -0.377, "structure_is_from": "OQMD"}, {"formula": "H2O", "space_group": "R-3", "share_of_atoms": 0.162, "formation_energy_eV_per_atom": -1.067, "structure_is_from": "the Materials Project"}, {"formula": "CH4", "space_group": "I-43m", "share_of_atoms": 0.135, "formation_energy_eV_per_atom": -0.258, "structure_is_from": "the Materials Project"}], "energy_above_that_mixture_meV_per_atom": 184}, "measured": ["Measured at 173 K: a = 6.291 Å, b = 10.351 Å, c = 11.558 Å, α = 94.83°, β = 92.62° and γ = 97.32° (Acta Crystallographica E, 2007; COD 2212867). The relaxed volume is 6.4% smaller. In the measured cell, the relaxed fractional coordinates put every atom but H within 0.13 Å of its measured place, and every H within 0.27 Å. A measured place of H is often rough, above all where it was found with X-rays, which hardly see H and put it too near the atom that it is bonded to."], "notes_on_the_results": {"notes": ["DFT reaches this structure both by itself and after a learned potential has taken the relaxation's first steps. No distortion of lower symmetry was looked for, except any that an order of spins or orbitals brings, so the crystal may be unstable against one.", "Its volume ends 6% smaller than in the measured structure from which it began. The calculation leaves out thermal and zero-point expansion.", "The strongest bonds, judged by their lengths, form separate C₁₆H₁₆O₂N₂S groups, and the shortest contact between those is H–H at 2.08 Å. Between atoms other than H it is O–O at 3.28 Å.", "No moments survive from a start with parallel spins.", "The band gap is indirect, from Γ to the zone-boundary point k = (0.5, 0, −0.5). The least direct gap lies at the zone-boundary point k = (0, 0.5, 0). Here k is in the reciprocal axes of the conventional cell."]}, "run_times": {"relaxation_and_ground_state": ["The learned potential PET-MAD, first guess at the structure, which DFT may not use (74 atoms): 35 s on 4 vCPUs (Intel Xeon).", "r²SCAN+rVV10 single point, 2 runs (74 atoms, spin-polarised): 24 s (12 k-points) and 30 s (16 k-points) on 16 vCPUs (Intel Xeon).", "r²SCAN+rVV10 relaxation, 4 runs (74 atoms): from 18 s (16 k-points, 2 steps) to 46 s (60 k-points, 2 steps) on 16 vCPUs, summing to 2.1 min.", "r²SCAN+rVV10 single point with band energies, 2 runs (74 atoms, 16 k-points): 12 s (bands at 45 k-points) and 18 s (bands at 61 k-points) on 16 vCPUs (AMD EPYC).", "Together these used 59 vCPU-minutes."]}}